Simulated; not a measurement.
{"formula": "Sr8GaGe2", "space_group": "C2/m", "property": "relaxed structure and formation energy", "method": {"name": "r²SCAN", "program": "dft", "known_error": "On alloys and other crystals with few anions or none in our tests, it missed measured formation enthalpies by 0.05 eV per atom and volumes by 1.5% on average. Its competing phases and elements may have used any of our builds. Put on one zero, their energies agreed within 0.13 meV per atom in nine of ten, but about one magnetic run in fifty ended in another state."}, "notes": ["A learned potential took the relaxation's first steps, and DFT finished it. No distortion of lower symmetry was looked for, except any that an order of spins or orbitals brings, so the crystal may be unstable against one.", "The hull is built from a list of measured and predicted phases of these elements, in the same method. Most of those were relaxed by a learned potential and then loosely by DFT, which in a few left the potential's cell as it was.", "The states at the Fermi level are averaged over about 0.1 eV.", "A label such as Sr1 counts that element's sites, in the structure's order.", "The formation energy is relative to fcc Sr (ferromagnetic in r²SCAN, unlike the real metal; the moments lower that metal by about 8 meV per Sr atom), α-Ga and diamond Ge.", "Our list of phases has no other structure of this formula, so none was compared."], "caution": "Some of these results are doubtful; see the notes after them.", "values": {"formation_energy_eV_per_atom": -0.369, "energy_above_hull_meV_per_atom": 78, "cohesive_energy_eV_per_atom": 2.64, "band_gap_eV": 0.0, "states_at_fermi_level_per_eV_per_atom": 0.37, "unenhanced_sommerfeld_coefficient_mJ_per_K2_per_mol_of_atoms": 0.87, "density_g_per_cm3": 3.68, "volume_Å3_per_atom": 37.53, "magnetic_order": "antiferromagnetic", "kind_of_order_is_decided_in_this_method": false, "net_moment_μB_per_formula_unit": 0.0, "dimensions_of_bonding": 3, "is_polar": false, "nearest_neighbours_Å": {"Sr–Ge": 3.16, "Sr–Ga": 3.3}, "neighbours": {"Sr1": "1 Ga at 3.42 Å, 2 Ge at 3.82 Å and 10 Sr at 3.92 to 4.22 Å", "Sr2": "3 Ge (1 at 3.28 and 2 at 3.39 Å), 1 Ga at 3.45 Å and 7 Sr at 3.70 to 4.22 Å", "Sr3": "3 Ge (1 at 3.16 and 2 at 3.42 Å) and 8 Sr at 3.70 to 4.05 Å", "Sr4": "2 Ga at 3.30 Å, 1 Ge at 3.34 Å and 7 Sr at 3.72 to 4.18 Å", "Ga": "8 Sr (4 at 3.30, 2 at 3.42 and 2 at 3.45 Å) [cube]", "Ge": "9 Sr at 3.16 to 3.82 Å [1 more Sr at 4.46 Å]"}, "lowest_mixture_of_other_formulas": [{"formula": "Sr2Ge", "space_group": "Pnma", "share_of_atoms": 0.545, "formation_energy_eV_per_atom": -0.649, "structure_is_from": "the Materials Project"}, {"formula": "Sr", "share_of_atoms": 0.26}, {"formula": "Sr8Ga7", "space_group": "P2_13", "share_of_atoms": 0.195, "formation_energy_eV_per_atom": -0.481, "structure_is_from": "the Materials Project"}], "energy_above_that_mixture_meV_per_atom": 78}, "structure": {"cell": {"a": 20.464, "b": 5.46, "c": 7.59, "beta": 103.16}, "sites": [["Sr", "4i", 0.0903, 0, 0.4381], ["Sr", "4i", 0.1653, 0, 0.9646], ["Sr", "4i", 0.2885, 0, 0.6762], ["Sr", "4i", 0.4609, 0, 0.1984], ["Ga", "2a", 0, 0, 0], ["Ge", "4i", 0.3063, 0, 0.273]], "relaxed_in": "r²SCAN", "before_relaxation": {"source": "a calculated one from the Alexandria database", "space_group": "C2/m", "cell": {"a": 20.252, "b": 5.51, "c": 7.694, "beta": 103.24}, "sites": [["Sr", "4i", 0.0917, 0, 0.4366], ["Sr", "4i", 0.1655, 0, 0.962], ["Sr", "4i", 0.2902, 0, 0.677], ["Sr", "4i", 0.4609, 0, 0.2044], ["Ga", "2a", 0, 0, 0], ["Ge", "4i", 0.3041, 0, 0.2747]]}}, "notes_on_the_results": {"notes": ["The magnetic order is undecided, since the lowest states are too close to rank with confidence. DFT often gives a metal weak moments that the real one lacks, so this one's may not be real."]}, "run_times": {"relaxation_and_ground_state": ["The learned potential PET-MAD, first guess at the structure, which DFT may not use (11 atoms): 12 s on 4 vCPUs (AMD EPYC).", "r²SCAN single point, 2 runs (11 atoms): 15 s (24 k-points, spin-polarised) and 30 s (120 k-points, light settings) on 4 vCPUs (Intel Xeon).", "r²SCAN single point, 9 runs (spin-polarised, light settings): from 10 s (11 atoms, 120 k-points) to 47 s (44 atoms, 40 k-points) on 16 vCPUs, summing to 3.8 min.", "r²SCAN relaxation, 3 runs (spin-polarised): from 24 s (11 atoms, 240 k-points, 2 steps) to 70 s (22 atoms, 120 k-points, 4 steps) on 16 vCPUs (AMD EPYC), summing to 2.1 min.", "r²SCAN single point with band energies (22 atoms, 120 k-points, bands at 124 k-points, spin-polarised): 84 s on 16 vCPUs (AMD EPYC).", "Together these used 2.0 vCPU-hours."]}}